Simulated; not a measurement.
{"formula": "Sc4Mg5Ni2", "space_group": "P2/m", "property": "optical response and colour of a metal", "method": {"name": "r²SCAN", "program": "dft", "known_error": "In our tests on 21 metals, its reflectance near 633 nm missed the measured one by 4 percentage points in the median, but by 19 to 28 in copper, TiN and AuAl₂, and in an earlier test by 38 in VN."}, "notes": ["The spectrum is that of independent particles, without local fields or spin–orbit coupling. The free electrons' damping isn't calculated, but taken as 0.1 eV. The transitions between bands are smeared by 0.1 eV, and their lifetimes, which would smooth peaks and dips, are left out.", "A reflectance is a flat surface's at normal incidence, and the colour is that of its mirror reflection in daylight. They and ε are means over polarisations. The film is free-standing and has that mean ε, and the sunlight is AM1.5G. The sphere is far smaller than the wavelength, and a value for a range is a mean over photon energy.", "The lowest plasmon is taken as the first energy at which ε₁ rises through zero with an ε₂ under 2, or under 5 if that zero is sharp. The strongest peak of energy loss can lie far higher. Over 8 eV ε₁ often grazes zero, so the plasmon can be many eV wide, and another zero could have counted. Its energy hasn't been tested against measurement."], "structure": {"cell": {"a": 7.7, "b": 3.265, "c": 9.303, "beta": 94.25}, "sites": [["Sc", "2m", 0.3073, 0, 0.5547], ["Sc", "2m", 0.3293, 0, 0.1684], ["Mg", "1b", 0, 0.5, 0], ["Mg", "2n", 0.0427, 0.5, 0.3349], ["Mg", "2n", 0.329, 0.5, 0.8573], ["Ni", "2n", 0.4318, 0.5, 0.3653]], "relaxed_in": "r²SCAN", "starting_structure": "a calculated one from the Alexandria database"}, "values": {"unscreened_plasma_energy_of_free_electrons_eV": 3.36, "least_unscreened_plasma_energy_over_polarisations_eV": 3.06, "polarisation_of_plasmon_and_onset": "in the direction in which the crystal conducts best", "lowest_plasmon_eV": 12.2, "interband_onset_eV": null, "reflectance_percent": {"450 nm": 52, "550 nm": 53, "633 nm": 57, "650 nm": 59}, "permittivity_at_633_nm": {"ε1": -5.8, "ε2": 12}, "interband_ε2": {"0.5 eV": 109, "0.75 eV": 64, "1 eV": 37, "1.25 eV": 23, "1.5 eV": 16, "2 eV": 12, "3 eV": 9.9, "5 eV": 5.4}, "plasmonic_quality_−ε1/ε2_at_633_nm": 0.48, "colour_CIELAB": {"L*": 78, "a*": 1, "b*": 2, "C*": 2}, "sunlight_absorbed_by_an_opaque_piece_percent": 35, "daylight_through_a_10_nm_film_percent": 33, "width_of_hyperbolic_range_eV": 0.0, "absorption_of_a_small_sphere_in_water_um2_per_um3": {"400 to 700 nm": 23, "700 to 1350 nm": 5.5}, "mean_interband_ε2_from_800_to_2500_nm": 45}, "ground_state": {"method": "r²SCAN", "program": "dft", "energy_above_hull_meV_per_atom": 17, "magnetic_order": "none"}, "notes_on_the_results": {"notes": ["The free electrons' plasma energy is 3.36 eV (3.7 along b, 3.3 at 26° from a and 3.1 at 30° from c). The plasmon is given for light polarised in the direction in which the crystal conducts best. With the transitions between bands, the lowest plasmon lies at 12.20 eV, where that polarisation's ε₁ rises through zero and ε₂, with the free electrons' part, is 0.30.", "For light polarised in the direction in which the crystal conducts best, the ε₂ of the transitions between bands is already over 1 at 0.3 eV, the lowest energy that is looked at, so no onset is given. A clear window, in which it stays under 1 just above the plasmon, is looked for only where the plasmon lies under 5 eV.", "At 633 nm, depending on the polarisation, the reflectance runs from 53 to 60%, a contrast of 7 points.", "The absorption of a small sphere of it in water has no strong, clear peak between 0.5 and 5 eV, but rises to 99 μm² per μm³ by 5 eV. The sphere's plasmon needs ε₁ near −3.5 and a small ε₂."]}, "run_times": {"this_property": ["r²SCAN single point with independent-particle optics (11 atoms, 264 k-points, 132-point k-mesh for the optics, 165 bands, k·p interpolation between the k-points): 50 s on 16 vCPUs (AMD EPYC)."]}}